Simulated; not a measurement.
{"formula": "Li3LaY2Te6", "space_group": "C2/m", "property": "band gap", "method": {"name": "HSE06, without phonons or spin–orbit coupling, but for the values that name the coupling", "program": "dft", "known_error": "In our tests on 150 semiconductors to which it gave 1 to 4 eV, HSE06 missed the measured gap by 0.3 eV on average, and was up to about 1 eV too narrow in ionic ones."}, "notes": ["The change that spin–orbit coupling makes to the gap is from HSE06 made self-consistent with it.", "In our tests on 16 gaps under 4 eV, HSE06 with the coupling was 0.2 eV narrower than measured on average, and it can be 1 eV narrower in an ionic crystal.", "Coordinates of k are in the reciprocal axes of the conventional cell."], "values": {"band_gap_eV": 1.58, "gap_type": "indirect", "valence_top_at": "Γ", "conduction_bottom_at": "zone-boundary point k = (0, 1, 0)", "least_direct_gap_eV": 2.2, "least_direct_gap_at": "zone-boundary point k = (0.5, 0.5, −0.5)", "band_gap_with_spin_orbit_eV": 1.31, "least_direct_gap_with_spin_orbit_eV": 2.08}, "structure": {"cell": {"a": 7.614, "b": 13.191, "c": 7.471, "beta": 109.82}, "sites": [["Li", "2a", 0, 0, 0], ["Li", "4g", 0, 0.3335, 0], ["La", "2d", 0, 0.5, 0.5], ["Y", "4h", 0, 0.1665, 0.5], ["Te", "4i", 0.2415, 0, 0.7595], ["Te", "8j", 0.2418, 0.1725, 0.2425]], "relaxed_in": "r²SCAN+rVV10", "starting_structure": "a calculated one from the Alexandria database"}, "ground_state": {"method": "r²SCAN+rVV10", "program": "dft", "energy_above_hull_meV_per_atom": 14, "band_gap_eV": 1.3, "band_gap_with_spin_orbit_eV": 1.07, "magnetic_order": "none"}, "run_times": {"this_property": ["HSE06 single point with band energies, 2 runs (12 atoms, bands at 2 k-points): 11 s (18 k-points) and 13 s (36 k-points) on 16 vCPUs (AMD EPYC).", "HSE06+SOC single point with band energies (12 atoms, 18 k-points, bands at 2 k-points): 40 s on 32 vCPUs (AMD EPYC).", "Together these used 28 vCPU-minutes."]}}